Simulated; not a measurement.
{"formula": "Na5InS4", "space_group": "P2_1/m", "property": "electric field gradients and quadrupole couplings", "method": {"name": "r²SCAN", "program": "dft", "known_error": "In our tests on 74 crystals, 83 quadrupole couplings of various elements lay typically 10% from the measured ones, and within 25% four times in five, though small ones can be far off."}, "notes": ["The gradients are for atoms at rest. Vzz is the tensor's principal value of largest size. A coupling is the size of eQVzz/h, for the isotope's tabulated quadrupole moment Q (Stone, IAEA, INDC(NDS)-0833, 2021). A site's number counts its element's sites in the structure's order.", "Spin–orbit coupling is left out, which can move the gradients at and beside In. In our tests it moved some heavy elements' by next to nothing, and Bi's in Bi₂Se₃ by over half.", "The remaining notes are on the crystal's structure and ground state.", "The gap in r²SCAN is typically 20 to 30% too narrow, by our tests."], "structure": {"cell": {"a": 6.77, "b": 8.768, "c": 7.821, "beta": 91.11}, "sites": [["Na", "2a", 0, 0, 0], ["Na", "2e", 0.0261, 0.25, 0.4726], ["Na", "2e", 0.331, 0.25, 0.8393], ["Na", "4f", 0.3436, 0.5202, 0.335], ["In", "2e", 0.6391, 0.25, 0.1765], ["S", "2e", 0.2714, 0.25, 0.1788], ["S", "2e", 0.7596, 0.25, 0.8798], ["S", "4f", 0.233, 0.5187, 0.6716]], "relaxed_in": "r²SCAN", "starting_structure": "a calculated one from the Materials Project"}, "values": {"sites": {"Na1": {"Vzz_1e21_V_per_m2": -0.83, "asymmetry": 0.72, "isotope": "23Na", "quadrupole_coupling_size_MHz": 2.07, "highest_NQR_line_MHz": 1.12}, "Na2": {"Vzz_1e21_V_per_m2": -0.35, "asymmetry": 0.72, "isotope": "23Na", "quadrupole_coupling_size_MHz": 0.872, "highest_NQR_line_MHz": 0.472}, "Na3": {"Vzz_1e21_V_per_m2": 0.71, "asymmetry": 0.08, "isotope": "23Na", "quadrupole_coupling_size_MHz": 1.78, "highest_NQR_line_MHz": 0.89}, "Na4": {"Vzz_1e21_V_per_m2": 0.71, "asymmetry": 0.67, "isotope": "23Na", "quadrupole_coupling_size_MHz": 1.79, "highest_NQR_line_MHz": 0.959}, "In": {"Vzz_1e21_V_per_m2": -1.62, "asymmetry": 0.67, "Vzz_axis": "at 37° to its shortest bond (to S)", "isotope": "115In", "quadrupole_coupling_size_MHz": 30.2, "highest_NQR_line_MHz": 4.84}, "S1": {"Vzz_1e21_V_per_m2": 9.76, "asymmetry": 0.12, "isotope": "33S", "quadrupole_coupling_size_MHz": 16.4, "highest_NQR_line_MHz": 8.21}, "S2": {"Vzz_1e21_V_per_m2": 9.85, "asymmetry": 0.15, "isotope": "33S", "quadrupole_coupling_size_MHz": 16.5, "highest_NQR_line_MHz": 8.3}, "S3": {"Vzz_1e21_V_per_m2": 9.19, "asymmetry": 0.05, "isotope": "33S", "quadrupole_coupling_size_MHz": 15.4, "highest_NQR_line_MHz": 7.72}}}, "ground_state": {"method": "r²SCAN", "program": "dft", "energy_above_hull_meV_per_atom": 0, "magnetic_order": "none"}, "notes_on_the_results": {"notes": ["By Löwdin's projections, In's p orbital along the axis of Vzz holds 0.56 electrons, and the two across it 0.55 each on average. These counts move charge from anions to cations, so they compare only between sites with like neighbours, and to about 0.03 electron. In our tests an imbalance of under 0.2 electron followed the gradient poorly."]}, "run_times": {"this_property": ["r²SCAN single point with electric field gradients (20 atoms, 90 k-points): 8 s on 16 vCPUs (AMD EPYC).", "r²SCAN single point (20 atoms, 90 k-points): 12 s on 16 vCPUs (AMD EPYC).", "Together these used 5.3 vCPU-minutes."]}}